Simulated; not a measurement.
{"formula": "NiRu3Sb8", "space_group": "P2/m", "property": "plasma frequency and Fermi velocity", "method": {"name": "r²SCAN", "program": "The DFT code and BoltzTraP2 26.3.1", "known_error": "In our tests on 28 metals, its plasma frequencies missed the measured ones by 13% in the median and were mostly too high, most of all in the magnets Fe and FeSn, at 1.7 and 2.6 times the measured."}, "notes": ["BoltzTraP2 interpolated the bands from 560 irreducible k-points. The sums over the Fermi surface are at 300 K, without spin–orbit coupling. The plasma frequency is Drude's, unscreened. All electrons are taken to have one mean free path λ, which isn't calculated. Correlations that make electrons heavier are left out.", "These are the figures of the magnetic order that is given, and can change much with that order."], "caution": "The crystal's structure or ground state is in some doubt; see the notes after the results.", "structure": {"cell": {"a": 5.875, "b": 3.302, "c": 13.268, "beta": 90.06}, "sites": [["Ni", "1a", 0, 0, 0], ["Ru", "1c", 0, 0, 0.5], ["Ru", "2n", 0.4975, 0.5, 0.2458], ["Sb", "2m", 0.1837, 0, 0.8218], ["Sb", "2m", 0.1875, 0, 0.3199], ["Sb", "2n", 0.3049, 0.5, 0.0674], ["Sb", "2n", 0.3158, 0.5, 0.5719]], "relaxed_in": "r²SCAN", "starting_structure": "a calculated one, made by putting other elements into a structure from the Materials Project or the Crystallography Open Database and relaxing it with the learned potential PET-OMat"}, "values": {"plasma_frequency_eV": 2.16, "rms_fermi_velocity_1e5_m_per_s": 3.86, "resistivity_times_mean_free_path_1e-16_ohm_m2": 49.2, "lowest_plasma_frequency_eV": 1.26, "highest_plasma_frequency_eV": 3.12, "resistivity_times_mean_free_path_along_best_axis_1e-16_ohm_m2": 30.1, "resistivity_times_mean_free_path_along_worst_axis_1e-16_ohm_m2": 90.6, "spin_polarisation_of_current_percent": 38}, "ground_state": {"method": "r²SCAN", "program": "dft", "energy_above_hull_meV_per_atom": 25, "magnetic_order": "ferromagnetic", "kind_of_order_is_decided_in_this_method": false}, "notes_on_the_results": {"notes": ["The plasma frequency is 3.12 eV along b, 1.63 at 22° from a and 1.26 at 2° from [101], with a root mean square of 2.16.", "The resistivity times λ is 30.1 × 10⁻¹⁶ Ω m² along b, 59.5 at 23° from a and 90.6 along [101], with a harmonic mean of 49.2.", "The mean plasma frequency is 1.80 eV for the majority spin and 1.20 eV for the minority spin, which add in squares. In these sums the two spins have 0.18 and 0.07 states per eV and atom, with root-mean-square velocities of 3.81 and 3.98 × 10⁵ m/s. With one relaxation time, the current's spin polarisation is 38%, in favour of the majority spin.", "The remaining notes are on the crystal's structure and ground state.", "The magnetic order is undecided, since the lowest states are too close to rank with confidence. DFT often gives a metal weak moments that the real one lacks, so this one's may not be real."]}, "run_times": {"this_property": ["r²SCAN single point with band energies, 5 runs (12 atoms, 384 k-points, spin-polarised): from 38 s (bands at 85 k-points) to 75 s (bands at 320 k-points) on 16 vCPUs (AMD EPYC), summing to 4.8 min.", "BoltzTraP2, band interpolation and Boltzmann transport, 3 runs (12 atoms, 11 bands): from 3 s (85 irreducible k-points) to 5 s (560 irreducible k-points) on 4 vCPUs (AMD EPYC), summing to 11 s.", "Together these used 78 vCPU-minutes."]}}